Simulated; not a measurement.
{"formula": "NbCo4Zn", "space_group": "F-43m", "property": "relaxed structure and formation energy", "method": {"name": "r²SCAN", "program": "dft", "known_error": "On magnetic metals in our tests, it missed measured formation enthalpies by 0.08 eV per atom and volumes by 2% on average. Its competing phases and elements may have used any of our builds. Put on one zero, their energies agreed within 0.13 meV per atom in nine of ten, but about one magnetic run in fifty ended in another state."}, "notes": ["A learned potential took the relaxation's first steps, and DFT finished it. No distortion of lower symmetry was looked for, except any that an order of spins or orbitals brings, so the crystal may be unstable against one.", "The hull is built from a list of measured and predicted phases of these elements, in the same method. Most of those were relaxed by a learned potential and then loosely by DFT, which in a few left the potential's cell as it was.", "In our tests the cohesive energies of 22 transition metals missed by 0.4 eV per atom on average, and a compound carries its elements' errors in proportion.", "The states at the Fermi level are averaged over about 0.1 eV.", "The formation energy is relative to bcc Nb, ferromagnetic fcc Co (lower in r²SCAN than its usual form) and hcp Zn.", "Our list of phases has no other structure of this formula, so none was compared.", "r²SCAN puts the magnetic metals Cr, Fe and Co too low in energy beside many of their compounds, so one that has been made can seem unstable, most of all where that element is among its competing phases. In our tests, the formation energies of CoSb, Co₂P, Zr₂Co, HfCo₂, FeGe, FeSi and Cr₃Si lay about 0.1 to 0.2 eV per atom above measured ones, but those of Pt's alloys with Cr or Fe (CrPt₃, FePt, FePt₃ and Fe₃Pt) lay about as far below.", "r²SCAN can give a metal moments that are too large, or that the real one lacks, and can choose the wrong order."], "values": {"formation_energy_eV_per_atom": -0.027, "energy_above_hull_meV_per_atom": 94, "cohesive_energy_eV_per_atom": 4.5, "band_gap_eV": 0.0, "states_at_fermi_level_per_eV_per_atom": 1.14, "unenhanced_sommerfeld_coefficient_mJ_per_K2_per_mol_of_atoms": 2.69, "density_g_per_cm3": 8.82, "volume_Å3_per_atom": 12.37, "magnetic_order": "ferrimagnetic", "kind_of_order_is_decided_in_this_method": true, "net_moment_μB_per_formula_unit": 5.37, "dimensions_of_bonding": 3, "is_polar": false, "nearest_neighbours_Å": {"Co–Co": 2.35, "Nb–Co": 2.76, "Co–Zn": 2.77}, "neighbours": {"Nb": "12 Co at 2.76 Å and 4 Zn at 2.89 Å", "Co": "6 Co (3 at 2.35 and 3 at 2.36 Å), 3 Nb at 2.76 Å and 3 Zn at 2.77 Å [icosahedron]", "Zn": "12 Co at 2.77 Å and 4 Nb at 2.89 Å"}, "lowest_mixture_of_other_formulas": [{"formula": "NbCo2Zn", "space_group": "Fm-3m", "share_of_atoms": 0.667, "formation_energy_eV_per_atom": -0.182, "structure_is_from": "the Materials Project"}, {"formula": "Co", "share_of_atoms": 0.333}], "energy_above_that_mixture_meV_per_atom": 94}, "structure": {"cell": {"a": 6.67}, "sites": [["Nb", "4a", 0, 0, 0], ["Co", "16e", 0.6252, 0.6252, 0.6252], ["Zn", "4c", 0.25, 0.25, 0.25]], "relaxed_in": "r²SCAN", "before_relaxation": {"source": "a calculated one from the Alexandria database", "space_group": "F-43m", "cell": {"a": 6.659}, "sites": [["Nb", "4a", 0, 0, 0], ["Co", "16e", 0.6244, 0.6244, 0.6244], ["Zn", "4c", 0.25, 0.25, 0.25]]}}, "run_times": {"relaxation_and_ground_state": ["The learned potential PET-OMat, first guess at the structure, which DFT may not use (6 atoms): 7 s on 4 vCPUs (AMD EPYC).", "r²SCAN single point, 2 runs (6 atoms, spin-polarised): 11 s (5×5×5 k-mesh) and 21 s (9×9×9 k-mesh, light settings) on 4 vCPUs (AMD EPYC).", "r²SCAN relaxation (6 atoms, 8×8×8 k-mesh, spin-polarised, 6 steps): 25 s on 4 vCPUs (AMD EPYC).", "r²SCAN relaxation, 3 runs (spin-polarised): from 15 s (12 atoms, 256 k-points, 5 steps) to 25 s (12 atoms, 256 k-points, 6 steps) on 16 vCPUs (AMD EPYC), summing to 56 s.", "r²SCAN single point, 9 runs: from 6 s (6 atoms, 9×9×9 k-mesh, light settings) to 37 s (12 atoms, 432 k-points, spin-polarised, light settings) on 4 vCPUs (AMD EPYC), summing to 2.8 min.", "r²SCAN single point, 5 runs (12 atoms, spin-polarised): from 11 s (432 k-points, light settings) to 32 s (784 k-points) on 16 vCPUs (AMD EPYC), summing to 1.7 min.", "r²SCAN single point with band energies (6 atoms, 12×12×12 k-mesh, bands at 108 k-points, spin-polarised): 34 s on 4 vCPUs (AMD EPYC).", "Together these used 59 vCPU-minutes."]}}